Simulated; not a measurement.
{"formula": "Pd2AuZn9", "space_group": "P4/mmm", "property": "relaxed structure and formation energy", "method": {"name": "r²SCAN", "program": "dft", "known_error": "On alloys and other crystals with few anions or none in our tests, it missed measured formation enthalpies by 0.05 eV per atom and volumes by 1.5% on average. Its competing phases and elements may have used any of our builds. Put on one zero, their energies agreed within 0.13 meV per atom in nine of ten, but about one magnetic run in fifty ended in another state."}, "notes": ["A learned potential took the relaxation's first steps, and DFT finished it. No distortion of lower symmetry was looked for, except any that an order of spins or orbitals brings, so the crystal may be unstable against one.", "The values with spin–orbit coupling rest on a further run, with no atom moved. All the others leave it out.", "The hull is built from a list of measured and predicted phases of these elements, in the same method. Most of those were relaxed by a learned potential and then loosely by DFT, which in a few left the potential's cell as it was.", "In our tests the cohesive energies of 22 transition metals missed by 0.4 eV per atom on average, and a compound carries its elements' errors in proportion.", "The states at the Fermi level are averaged over about 0.1 eV.", "A label such as Zn1 counts that element's sites, in the structure's order.", "The formation energy is relative to fcc Pd (ferromagnetic in r²SCAN, unlike the real metal; the moments lower that metal by about 10 meV per Pd atom), fcc Au and hcp Zn.", "Our list of phases has no other structure of this formula, so none was compared."], "values": {"formation_energy_eV_per_atom": -0.283, "energy_above_hull_meV_per_atom": 28, "cohesive_energy_eV_per_atom": 2.36, "band_gap_eV": 0.0, "states_at_fermi_level_per_eV_per_atom": 0.28, "unenhanced_sommerfeld_coefficient_mJ_per_K2_per_mol_of_atoms": 0.67, "density_g_per_cm3": 9.74, "volume_Å3_per_atom": 14.18, "magnetic_order": "none", "formation_energy_with_spin_orbit_eV_per_atom": -0.285, "band_gap_with_spin_orbit_eV": 0.0, "states_at_fermi_level_with_spin_orbit_per_eV_per_atom": 0.28, "dimensions_of_bonding": 3, "is_polar": false, "nearest_neighbours_Å": {"Pd–Zn": 2.67, "Zn–Zn": 2.67, "Au–Zn": 2.74}, "neighbours": {"Pd": "12 Zn (4 at 2.67, 4 at 2.69 and 4 at 2.74 Å) [cuboctahedron]", "Au": "12 Zn (4 at 2.74 and 8 at 2.75 Å) [cuboctahedron]", "Zn1": "4 Au at 2.74 Å and 8 Zn at 2.75 Å [cuboctahedron]", "Zn2": "4 Pd at 2.67 Å and 8 Zn (4 at 2.69 and 4 at 2.74 Å) [cuboctahedron]", "Zn3": "8 Zn (4 at 2.67 and 4 at 2.69 Å) and 4 Pd at 2.74 Å [cuboctahedron]", "Zn4": "8 Zn (2 at 2.67, 4 at 2.74 and 2 at 2.75 Å), 2 Pd at 2.69 Å and 2 Au at 2.75 Å [cuboctahedron]"}, "shortest_distances_of_other_pairs_Å": {"Pd–Pd": 3.67, "Pd–Au": 3.83, "Au–Au": 3.88}, "lowest_mixture_of_other_formulas": [{"formula": "PdZn3", "space_group": "I4/mmm", "share_of_atoms": 0.667, "formation_energy_eV_per_atom": -0.376, "structure_is_from": "the Materials Project"}, {"formula": "AuZn3", "space_group": "Pm-3n", "share_of_atoms": 0.333, "formation_energy_eV_per_atom": -0.18, "structure_is_from": "the Materials Project"}], "energy_above_that_mixture_meV_per_atom": 28}, "structure": {"cell": {"a": 3.876, "c": 11.324}, "sites": [["Pd", "2g", 0, 0, 0.3378], ["Au", "1a", 0, 0, 0], ["Zn", "1c", 0.5, 0.5, 0], ["Zn", "2e", 0, 0.5, 0.5], ["Zn", "2h", 0.5, 0.5, 0.335], ["Zn", "4i", 0, 0.5, 0.1726]], "relaxed_in": "r²SCAN", "before_relaxation": {"source": "a calculated one from the Alexandria database", "space_group": "P4/mmm", "cell": {"a": 3.96, "c": 11.316}, "sites": [["Pd", "2g", 0, 0, 0.3379], ["Au", "1a", 0, 0, 0], ["Zn", "1c", 0.5, 0.5, 0], ["Zn", "2e", 0, 0.5, 0.5], ["Zn", "2h", 0.5, 0.5, 0.3352], ["Zn", "4i", 0, 0.5, 0.1727]]}}, "notes_on_the_results": {"notes": ["The relaxed crystal is itself among the listed phases, one from Alexandria.", "No lower state came from starting with parallel or opposed spins."]}, "run_times": {"relaxation_and_ground_state": ["The learned potential PET-MAD, first guess at the structure, which DFT may not use (12 atoms): 24 s on 4 vCPUs (AMD EPYC).", "r²SCAN single point, 10 runs (12 atoms): from 10 s (243 k-points, light settings) to 24 s (243 k-points, spin-polarised, light settings) on 4 vCPUs (AMD EPYC), summing to 2.4 min.", "r²SCAN single point, 4 runs (24 atoms, spin-polarised, light settings): from 12 s (100 k-points) to 19 s (128 k-points) on 16 vCPUs (AMD EPYC), summing to 61 s.", "r²SCAN relaxation, 2 runs (12 atoms): 13 s (256 k-points, 8 steps) and 15 s (486 k-points, 7 steps) on 16 vCPUs (AMD EPYC).", "r²SCAN single point with band energies (12 atoms, 256 k-points, bands at 126 k-points): 12 s on 16 vCPUs (AMD EPYC).", "r²SCAN single point with density of states (12 atoms, 128 k-points, 1,024-point k-mesh for the density of states): 24 s on 4 vCPUs (AMD EPYC).", "r²SCAN+SOC single point with density of states (12 atoms, 128 k-points, 1,024-point k-mesh for the density of states): 23 s on 16 vCPUs (AMD EPYC).", "Together these used 46 vCPU-minutes."]}}